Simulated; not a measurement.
{"formula": "BaNi2", "space_group": "P2_1/m", "property": "relaxed structure and formation energy", "method": {"name": "r²SCAN+rVV10", "program": "dft", "known_error": "On layered crystals in our tests, it missed measured formation enthalpies by 0.08 eV per atom and volumes by 1.9% on average. Its competing phases and elements may have used any of our builds. Put on one zero, their energies agreed within 0.13 meV per atom in nine of ten, but about one magnetic run in fifty ended in another state."}, "notes": ["A learned potential took the relaxation's first steps, and DFT finished it. No distortion of lower symmetry was looked for, except any that an order of spins or orbitals brings, so the crystal may be unstable against one.", "The hull is built from a list of measured and predicted phases of these elements, in the same method. Most of those were relaxed by a learned potential and then loosely by DFT, which in a few left the potential's cell as it was.", "In our tests the cohesive energies of 22 transition metals missed by 0.4 eV per atom on average, and a compound carries its elements' errors in proportion.", "The states at the Fermi level are averaged over about 0.1 eV.", "A label such as Ni1 counts that element's sites, in the structure's order.", "The formation energy is relative to bcc Ba and ferromagnetic fcc Ni.", "r²SCAN+rVV10 can give a metal moments that are too large, or that the real one lacks, and can choose the wrong order."], "caution": "Some of these results are doubtful; see the notes after them.", "values": {"formation_energy_eV_per_atom": 0.086, "energy_above_hull_meV_per_atom": 86, "cohesive_energy_eV_per_atom": 3.93, "band_gap_eV": 0.0, "states_at_fermi_level_per_eV_per_atom": 0.87, "unenhanced_sommerfeld_coefficient_mJ_per_K2_per_mol_of_atoms": 2.05, "density_g_per_cm3": 5.11, "volume_Å3_per_atom": 27.58, "magnetic_order": "ferromagnetic", "kind_of_order_is_decided_in_this_method": true, "net_moment_μB_per_formula_unit": 1.15, "dimensions_of_bonding": 2, "is_polar": false, "nearest_neighbours_Å": {"Ni–Ni": 2.3, "Ba–Ni": 2.88}, "neighbours": {"Ba": "6 Ni at 2.88 to 3.30 Å", "Ni1": "6 Ni at 2.30 to 2.47 Å and 3 Ba (1 at 2.88 and 2 at 3.30 Å)", "Ni2": "6 Ni at 2.30 to 2.37 Å and 3 Ba (1 at 3.03 and 2 at 3.23 Å)"}, "lowest_mixture_of_other_formulas": [{"formula": "Ni", "share_of_atoms": 0.667}, {"formula": "Ba", "share_of_atoms": 0.333}], "energy_above_that_mixture_meV_per_atom": 86}, "structure": {"cell": {"a": 4.57, "b": 4.069, "c": 8.897, "beta": 90.74}, "sites": [["Ba", "2e", 0.2399, 0.25, 0.2727], ["Ni", "2e", 0.1227, 0.25, 0.9537], ["Ni", "2e", 0.6277, 0.25, -0.0004]], "relaxed_in": "r²SCAN+rVV10", "before_relaxation": {"source": "a calculated one from the Alexandria database", "space_group": "P2_1/m", "cell": {"a": 4.633, "b": 4.141, "c": 9.038, "beta": 91.05}, "sites": [["Ba", "2e", 0.2382, 0.25, 0.2718], ["Ni", "2e", 0.1235, 0.25, 0.9537], ["Ni", "2e", 0.6288, 0.25, 0.0017]]}}, "notes_on_the_results": {"notes": ["The strongest bonds, judged by their lengths, form layers, and the shortest contact between those is Ba–Ba at 5.05 Å.", "Learned potentials relaxed some other structures of this formula and put them higher, and DFT didn't calculate them, so one may still be lower."]}, "run_times": {"relaxation_and_ground_state": ["The learned potential PET-OMat, first guess at the structure, which DFT may not use (6 atoms): 10 s on 4 vCPUs (AMD EPYC).", "r²SCAN+rVV10 single point, 17 runs: from 7 s (6 atoms, 252 k-points, light settings) to 87 s (12 atoms, 144 k-points, spin-polarised, light settings) on 4 vCPUs, summing to 11 min.", "r²SCAN+rVV10 single point, 4 runs (12 atoms, spin-polarised, light settings): from 10 s (126 k-points) to 20 s (144 k-points) on 16 vCPUs (AMD EPYC), summing to 59 s.", "r²SCAN+rVV10 relaxation (6 atoms, 216 k-points, spin-polarised, 6 steps): 5 s on one H100 GPU.", "r²SCAN+rVV10 relaxation, 4 runs (spin-polarised): from 22 s (6 atoms, 512 k-points, 4 steps) to 50 s (12 atoms, 256 k-points, 4 steps) on 16 vCPUs (AMD EPYC), summing to 2.2 min.", "r²SCAN+rVV10 single point, 4 runs (spin-polarised, light settings): from 2.0 min (6 atoms, 252 k-points) to 12 min (12 atoms, 144 k-points) on 4 vCPUs, summing to 24 min.", "r²SCAN+rVV10 single point with band energies (6 atoms, 512 k-points, bands at 374 k-points, spin-polarised): 18 s on 16 vCPUs (AMD EPYC).", "Together these used 3.3 vCPU-hours and 5 s of an H100."]}}